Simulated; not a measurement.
{"formula": "CaHI", "space_group": "P4/nmm", "property": "Seebeck coefficient against doping and temperature", "of": {"carriers": "electrons"}, "method": {"name": "Boltzmann equation at a constant relaxation time, on HSE06's bands with spin–orbit coupling, as our own script fitted them to its levels and r²SCAN's", "program": "The DFT code and BoltzTraP2 26.3.1", "known_error": "In our only tests with gaps over 1 eV in r²SCAN, on three oxides and TiCoSb, whose gaps reach 2.2 eV, it fell short of all 14 measured coefficients, typically by a third. Our checks add no k-points between the lines that a note describes, so a value can occasionally be off by several times what they show, above all where many bands cross near an edge, as in a supercell."}, "notes": ["Each mass is that of one parabolic band with as many electrons and the same conductivity or Seebeck coefficient.", "The values without an axis are for grains of all orientations side by side.", "While one sign of carrier conducts, the coefficient depends on how the relaxation time changes with energy, and not on its length. The second set of values has scattering in proportion to the density of states, which in doped crystals missed measurements by more, nearly always falling short, and sometimes had the wrong sign.", "Doping only moves the Fermi level in the static crystal's bands, which is crude at 10²¹ per cm³. Phonon drag and polarons are left out, and whether the crystal can be so doped or so heated isn't calculated.", "The remaining notes are on the crystal's structure and ground state.", "The gap in r²SCAN+rVV10 is typically 20 to 30% too narrow, by our tests.", "With spin–orbit coupling a gap in r²SCAN+rVV10 is usually too narrow, so it needn't be nearer the real one than the gap without."], "caution": "Some of these results are doubtful; see the notes after them.", "structure": {"origin_choice": 2, "cell": {"a": 4.002, "c": 8.773}, "sites": [["Ca", "2c", 0.25, 0.25, 0.1382], ["H", "2a", 0.75, 0.25, 0], ["I", "2c", 0.25, 0.25, 0.6826]], "relaxed_in": "r²SCAN+rVV10", "starting_structure": "a measured one from the Crystallography Open Database"}, "values": {"net_doping_per_cm3": [1e+18, 1e+19, 1e+20, 1e+21], "seebeck_coefficient_microvolt_per_K": {"300 K": [-458, -264, -100, -30], "600 K": [-550, -353, -169, -60], "900 K": [-608, -410, -221, -92]}, "seebeck_coefficient_with_scattering_by_density_of_states_microvolt_per_K": {"300 K": [-413, -220, -68, 6], "600 K": [-500, -303, -124, -1], "900 K": [-549, -352, -163, -13]}, "seebeck_coefficient_by_axis_microvolt_per_K": {"a": {"300 K": [-458, -264, -99, -32], "600 K": [-549, -352, -168, -64], "900 K": [-608, -410, -221, -95]}, "c": {"300 K": [-459, -265, -100, -27], "600 K": [-551, -354, -170, -54], "900 K": [-608, -410, -221, -85]}}, "conductivity_over_relaxation_time_1e18_per_ohm_m_s": {"300 K": [0.058, 0.58, 5.6, 45], "600 K": [0.055, 0.55, 5.4, 44], "900 K": [0.053, 0.52, 5.1, 41]}, "conductivity_over_relaxation_time_by_axis_1e18_per_ohm_m_s": {"a": {"300 K": [0.054, 0.54, 5.2, 41], "600 K": [0.052, 0.52, 5.0, 41], "900 K": [0.049, 0.49, 4.8, 39]}, "c": {"300 K": [0.065, 0.64, 6.3, 51], "600 K": [0.062, 0.62, 6.1, 49], "900 K": [0.059, 0.59, 5.8, 46]}}, "fermi_level_above_the_conduction_band_bottom_eV": {"300 K": [-0.07, -0.01, 0.09, 0.41], "600 K": [-0.2, -0.08, 0.07, 0.39], "900 K": [-0.35, -0.17, 0.03, 0.36]}, "conductivity_mass_in_electron_masses": {"300 K": [0.49, 0.49, 0.51, 0.63], "600 K": [0.51, 0.51, 0.52, 0.65], "900 K": [0.54, 0.54, 0.55, 0.68]}, "seebeck_mass_in_electron_masses": {"300 K": [0.76, 0.76, 0.77, 1.0], "600 K": [0.78, 0.78, 0.79, 1.0], "900 K": [0.81, 0.81, 0.83, 1.1]}, "highest_power_factor_over_relaxation_time_1e10_W_per_m_K2_s": {"300 K": 5.7, "600 K": null, "900 K": 35}, "doping_at_that_power_factor_per_cm3": {"300 K": 6e+19, "600 K": null, "900 K": 1e+21}, "seebeck_coefficient_at_that_power_factor_microvolt_per_K": {"300 K": -129, "600 K": null, "900 K": -92}, "with_a_coefficient_of_at_least_100_microvolt_per_K": {"highest_power_factor_over_relaxation_time_1e10_W_per_m_K2_s": {"900 K": 33}, "doping_at_that_power_factor_per_cm3": {"900 K": 8e+20}, "seebeck_coefficient_at_that_power_factor_microvolt_per_K": {"900 K": -100}}, "gap_of_these_bands_eV": 3.9}, "ground_state": {"method": "r²SCAN+rVV10", "program": "dft", "energy_above_hull_meV_per_atom": 0, "magnetic_order": "none"}, "notes_on_the_results": {"notes": ["The bands are r²SCAN's, corrected by a fit to HSE06's own levels at 44 k-points. Near the edges the fit misses a point that is left out of it by about 1 meV, on average.", "The bands have a gap of 3.90 eV, against a gap of 3.47 eV in r²SCAN with spin–orbit coupling.", "Within 0.3 eV of their bottom, the conduction bands have minima at M (one valley, shared by 2 bands). Valleys with a barrier of under 15 meV between them count as one. Where two bands cross, the interpolation can make the crossing look like a valley.", "The sums count the calculated bands' states within 1.2 eV of the band edges, with BoltzTraP2's limit on the Fermi function's argument (fd._FD_XMAX) set to 60. For the second set, our script finds the mean squared velocity at each energy in bins of 0.005 meV, on up to eight randomly shifted k-meshes.", "BoltzTraP2 interpolated the bands from 414 k-points that symmetry leaves distinct, and misses further points near the edges by about 1 meV. The crystal's lattice planes lie up to 8.8 Å apart, so each k-point near a band edge was put on a line of 12 across the zone, at right angles to those planes. As a check, the sums were repeated with lines of half as many, and with a Fourier series that is smoother from one line to the next, each time with other random shifts. That changes the given tables of Seebeck coefficients and conductivities by 1% or less, with a coefficient's size taken as at least 86 μV/K and at most 500. Any that it changes by over 5%, or doesn't give, is null, as is an axis's coefficient wherever its conductivity is. So is any mass or power factor that rests on one, or itself changes by over 10%, or whose best doping isn't settled.", "The highest power factor is sought among the dopings of 10¹⁷ to 10²¹ per cm³ that give the coefficient the carriers' own sign, and leave the Fermi level within 0.5 eV of the gap. At 900 K it is still rising at one of those limits. At 900 K its coefficient is under 100 μV/K in size, so the carriers' own conduction of heat would leave a poor thermoelectric.", "The remaining notes are on the crystal's structure and ground state.", "Its volume ends 5% smaller than in the measured structure from which it began. The calculation leaves out thermal and zero-point expansion."]}, "run_times": {"this_property": ["r²SCAN single point, 2 runs (6 atoms): 5 s (64 k-points) and 7 s (294 k-points) on 4 vCPUs (AMD EPYC).", "r²SCAN single point with band energies, 2 runs (6 atoms, 64 k-points): 5 s (bands at 13 k-points) and 9 s (bands at 65 k-points) on 4 vCPUs (AMD EPYC).", "r²SCAN+SOC single point with band energies, 2 runs (6 atoms, 64 k-points): 10 s (bands at 40 k-points) and 25 s (bands at 116 k-points) on 16 vCPUs (Intel Xeon).", "r²SCAN+SOC single point with band energies, 3 runs (6 atoms, 64 k-points): from 10 s (bands at 3 k-points) to 24 s (bands at 36 k-points) on 4 vCPUs (Intel Xeon), summing to 51 s.", "Gaussian-process model of a hybrid's correction to the bands, 3 runs: 1 to 2 s each on 4 vCPUs (AMD EPYC), summing to 5 s.", "HSE06+SOC single point with band energies, 2 runs (6 atoms, 75 k-points, light settings): 70 s (bands at 14 k-points) and 89 s (bands at 18 k-points) on 16 vCPUs (Intel Xeon).", "r²SCAN+SOC single point with band energies, 2 runs (6 atoms, 64 k-points, bands at 139 k-points): 27 to 28 s each on 16 vCPUs (Intel Xeon).", "BoltzTraP2, band interpolation and Boltzmann transport, 3 runs (6 atoms, 6 bands): from 10 s (414 irreducible k-points) to 12 s (285 irreducible k-points) on 4 vCPUs (AMD EPYC), summing to 33 s.", "BoltzTraP2, band interpolation and search for valleys (6 atoms, 6 bands, 142 irreducible k-points): 2 s on 4 vCPUs (AMD EPYC).", "Together these used 74 vCPU-minutes."]}}